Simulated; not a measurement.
{"formula": "SrAl2Te4", "space_group": "Cccm", "property": "band gap", "method": {"name": "HSE06, without phonons or spin–orbit coupling, but for the values that name the coupling", "program": "dft", "known_error": "In our tests on 150 semiconductors to which it gave 1 to 4 eV, HSE06 missed the measured gap by 0.3 eV on average, and was up to about 1 eV too narrow in ionic ones."}, "notes": ["The change that spin–orbit coupling makes to the gap is from HSE06 made self-consistent with it.", "In our tests on 16 gaps under 4 eV, HSE06 with the coupling was 0.2 eV narrower than measured on average, and it can be 1 eV narrower in an ionic crystal.", "Coordinates of k are in the reciprocal axes of the conventional cell."], "structure": {"cell": {"a": 6.726, "b": 11.732, "c": 11.765}, "sites": [["Sr", "4a", 0, 0, 0.25], ["Al", "8l", 0.001, 0.2571, 0], ["Te", "8k", 0.25, 0.25, 0.1723], ["Te", "8l", 0.2391, 0.9221, 0]], "relaxed_in": "r²SCAN+rVV10", "starting_structure": "a calculated one from the Alexandria database"}, "values": {"band_gap_eV": 2.22, "gap_type": "indirect", "valence_top_at": "zone-boundary point k = (0, 0, 0.5)", "conduction_bottom_at": "zone-boundary point k = (0, 1, 0)", "least_direct_gap_eV": 2.33, "least_direct_gap_at": "zone-boundary point k = (0, 1, 0)", "band_gap_with_spin_orbit_eV": 2.01, "least_direct_gap_with_spin_orbit_eV": 2.25}, "ground_state": {"method": "r²SCAN+rVV10", "program": "dft", "energy_above_hull_meV_per_atom": 0, "band_gap_eV": 1.88, "band_gap_with_spin_orbit_eV": 1.71, "magnetic_order": "none"}, "run_times": {"this_property": ["HSE06 single point with band energies, 2 runs (14 atoms): 13 s (12 k-points, bands at 1 k-point) and 21 s (24 k-points, bands at 5 k-points) on 16 vCPUs (AMD EPYC).", "HSE06+SOC single point with band energies (14 atoms, 12 k-points, bands at 1 k-point): 44 s on 32 vCPUs (AMD EPYC).", "Together these used 33 vCPU-minutes."]}}